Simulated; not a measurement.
{"formula": "BiInF4", "space_group": "I4_1/amd", "property": "band gap", "method": {"name": "HSE06, without phonons or spin–orbit coupling, but for the values that name the coupling", "program": "dft", "known_error": "In our tests on 56 compounds of Tl, Pb or Bi, HSE06 without spin–orbit coupling missed the measured gap by 0.5 eV on average, and was usually too wide."}, "notes": ["The change that spin–orbit coupling makes to the gap is from HSE06 made self-consistent with it.", "In our tests on 16 gaps under 4 eV, HSE06 with the coupling was 0.2 eV narrower than measured on average, and it can be 1 eV narrower in an ionic crystal.", "Coordinates of k are in the reciprocal axes of the conventional cell."], "structure": {"origin_choice": 2, "cell": {"a": 6.113, "c": 11.051}, "sites": [["Bi", "4a", 0, 0.75, 0.125], ["In", "4b", 0, 0.25, 0.375], ["F", "16f", 0.2036, 0, 0]], "relaxed_in": "r²SCAN", "starting_structure": "a calculated one from the Alexandria database"}, "values": {"band_gap_eV": 2.98, "gap_type": "indirect", "valence_top_at": "Γ", "conduction_bottom_at": "zone-boundary point k = (0, 0, 1)", "least_direct_gap_eV": 3.06, "least_direct_gap_at": "Γ", "band_gap_with_spin_orbit_eV": 2.27, "least_direct_gap_with_spin_orbit_eV": 2.45}, "ground_state": {"method": "r²SCAN", "program": "dft", "energy_above_hull_meV_per_atom": 205, "band_gap_eV": 2.47, "band_gap_with_spin_orbit_eV": 1.74, "magnetic_order": "none"}, "run_times": {"this_property": ["HSE06 single point with band energies, 2 runs (12 atoms): 9 s (16 k-points, bands at 1 k-point) and 18 s (75 k-points, bands at 4 k-points) on 16 vCPUs (AMD EPYC).", "HSE06+SOC single point with band energies (12 atoms, 16 k-points, bands at 1 k-point): 33 s on 16 vCPUs (AMD EPYC).", "Together these used 16 vCPU-minutes."]}}